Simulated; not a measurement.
{"formula": "Li2O2", "space_group": "P6_3/mmc", "property": "point defect", "of": {"defect": "C on O's site"}, "method": {"name": "DD-RSH-CAM supercell at one k-point, with the atoms held where r²SCAN left them after a search in PBEsol, and corrected for its size", "program": "VASP 6.6.1, with our DFT code for the band gap and the permittivities, and pydefect 0.10.1 for the correction", "known_error": "Four deep acceptors' levels were 0.4 to 1.2 eV deeper than measured."}, "notes": ["Charges from +2 to −2 were calculated, in a supercell of 96 atoms whose images lie 9.8 Å apart. There, at one k-point, VASP relaxed 15 defect structures with PBEsol, and then, with r²SCAN, the best at each charge that the defect held. A relaxation stops, often at its first step in the second functional, once it is predicted to gain under 4 meV more in the first or 8 meV in the second, and that gain is counted. One that runs out of steps may have up to 50 meV left. The size correction (after Kumagai and Oba) uses a static permittivity of 7.2 to 11.5 by axis.", "VASP then ran DD-RSH-CAM on four of the defect's structures and on the perfect cell, with the atoms held. Those are the states that were stable in r²SCAN or might become so, and the hybrid hasn't tested any other charge. The valence-band top is the perfect cell's highest level, moved by r²SCAN's step from its k-point to the true top, and the gap of 7.3 eV is DD-RSH-CAM's by our DFT code. DD-RSH-CAM's share of exact exchange falls from 100% at short range to 35% at long range, which is the inverse of the crystal's electronic permittivity, and is half way between at 0.3 Å.", "Only the nearest neighbours are listed, so longer bonds may be left out.", "In our tests on nine oxides of Zn, Cd or main-group metals, DD-RSH-CAM's gap was always wider than the measured one, by 0.7 eV on average. So this gap may be too wide, and levels may lie nearer one edge or both than is given.", "The remaining notes are on the crystal's structure and ground state.", "The gap in r²SCAN is typically 20 to 30% too narrow, by our tests."], "caution": "Some of these results are doubtful; see the notes after them.", "values": {"host_band_gap_eV": 7.33, "stable_charges": null, "transition_levels": [{"charges": "+2/+1", "above_valence_band_eV": null, "below_conduction_band_eV": null}, {"charges": "+1/-2", "above_valence_band_eV": null, "below_conduction_band_eV": null}]}, "structure": {"cell": {"a": 3.112, "c": 7.595}, "sites": [["Li", "2a", 0, 0, 0], ["Li", "2c", "1/3", "2/3", 0.25], ["O", "4f", "1/3", "2/3", 0.6494]], "relaxed_in": "r²SCAN", "starting_structure": "a calculated one from the Materials Project"}, "ground_state": {"method": "r²SCAN", "program": "our DFT code", "energy_above_hull_meV_per_atom": 0, "magnetic_order": "none"}, "notes_on_the_results": {"notes": ["As the Fermi level rises through the gap, the defect's charge seems to go from +2 to +1, then −2. (+2/+1) isn't settled, and came out 0.05 eV above the valence-band top and 7.28 eV below the conduction-band bottom. (+1/−2) isn't settled: at a charge of −1, its hole might trap itself in so polar a crystal, and no distortion that would trap it was calculated. Whatever that state's energy, the charges 0 and −2 cross 2.60 eV above the valence-band top and 4.74 eV below the conduction-band bottom. The charge of +1 may not be stable at all, since the state at a charge of −1 may lie lower.", "Counting from the valence-band top, the study from r²SCAN's energies, in HSE06's gap of 4.4 eV, has (+1/0) at 1.12 eV; (0/−2) unsettled at 1.15 eV. That puts (+1/0) 3.31 eV below HSE06's conduction-band bottom.", "At a charge of −2, it has 4 O at 1.39 to 1.49 Å, where O had 1 O at 1.53 Å, and lies 0.8 Å off the site, and 4 O atoms have moved 0.9 to 1.1 Å towards the defect's site. At a charge of +1, with one unpaired electron and 86% of the atoms' spin on one C and two O, it has 2 O at 1.25 Å, where O had 1 O at 1.53 Å, and one O atom has moved 1.9 Å towards the defect's site. At a charge of +2, it has 1 O at 1.16 Å, where O had 1 O at 1.53 Å.", "At a charge of +2, DD-RSH-CAM leaves a force of 3.4 eV/Å, net of any in the perfect cell, on an atom, so that state might gain up to some tenths of an eV by relaxing.", "So near the valence-band top, and at so high a charge, (+2/+1) may not lie in the gap at all, given the error of the correction for the cell's size.", "These further numbers aren't settled. By DD-RSH-CAM's own states, at +2, +1, 0 and −2, (+1/−2) lies 2.65 eV above the valence-band top."]}, "run_times": {"this_property": ["Our DFT code, r²SCAN DFPT permittivity and Born charges with their ground state (8 atoms, 324 k-points, 400-point k-mesh for the field's response in a reduced basis): 41 s on 4 vCPUs (AMD EPYC).", "Our DFT code, RPA@r²SCAN dielectric matrix at one q-point with its ground state (8 atoms, 9 k-points, 572 empty bands, 150 eV screening cutoff): 6 s on 4 vCPUs (Intel Xeon).", "Our DFT code, DD-RSH-CAM single point (8 atoms, 192 k-points): 8 s on 16 vCPUs (AMD EPYC).", "Our DFT code, DD-RSH-CAM's screened stand-in single point with band energies (8 atoms, 192 k-points, bands at 1 k-point): 12 s on 16 vCPUs (Intel Xeon).", "Our DFT code, r²SCAN single point (8 atoms, 192 k-points): 2 s on 4 vCPUs (AMD EPYC).", "Our DFT code, HSE06 single point with band energies (8 atoms, 192 k-points, bands at 1 k-point): 17 s on 16 vCPUs (AMD EPYC).", "Our DFT code, r²SCAN single point with band energies (8 atoms, 324 k-points, bands at 4 k-points): 4 s on 4 vCPUs (AMD EPYC).", "Our DFT code, r²SCAN DFPT Γ-point phonons, permittivity and Born charges with their ground state (8 atoms, 324 k-points, 400-point k-mesh for the field's response in a reduced basis): 61 s on 16 vCPUs (Intel Xeon).", "pydefect, finite-size charge corrections, 18 runs: 2 to 4 s each on 4 vCPUs (AMD EPYC), summing to 54 s.", "Its runs, timed or not, include those on the perfect crystal, and the semilocal search for the defect's structures."]}}